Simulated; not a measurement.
{"formula": "CuMg2AlSe4", "space_group": "I-42m", "property": "relaxed structure and formation energy", "method": {"name": "r²SCAN", "program": "dft", "known_error": "On compounds other than oxides and halides in our tests, it missed measured formation enthalpies by 0.06 eV per atom and volumes by 1.6% on average. Its competing phases and elements may have used any of our builds. Put on one zero, their energies agreed within 0.13 meV per atom in nine of ten, but about one magnetic run in fifty ended in another state."}, "notes": ["A learned potential took the relaxation's first steps, and DFT finished it. No distortion of lower symmetry was looked for, except any that an order of spins or orbitals brings, so the crystal may be unstable against one.", "The hull is built from a list of measured and predicted phases of these elements, in the same method. Most of those were relaxed by a learned potential and then loosely by DFT, which in a few left the potential's cell as it was.", "In our tests the cohesive energies of 22 transition metals missed by 0.4 eV per atom on average, and a compound carries its elements' errors in proportion.", "The formation energy is relative to fcc Cu, hcp Mg, fcc Al and trigonal Se.", "Our list of phases has no other structure of this formula, so none was compared.", "r²SCAN puts Cu's and Ag's filled d levels too high, so such a compound's gap is typically 0.6 to 1.1 eV too narrow, and can close."], "values": {"formation_energy_eV_per_atom": -1.095, "energy_above_hull_meV_per_atom": 18, "cohesive_energy_eV_per_atom": 3.72, "band_gap_eV": 1.94, "gap_is_direct": true, "least_direct_gap_eV": 1.94, "density_g_per_cm3": 3.95, "volume_Å3_per_atom": 23.89, "magnetic_order": "none", "dimensions_of_bonding": 3, "is_polar": false, "nearest_neighbours_Å": {"Al–Se": 2.4, "Cu–Se": 2.46, "Mg–Se": 2.56}, "neighbours": {"Cu": "4 Se at 2.46 Å [CuSe₄ tetrahedron, angles 107 to 115°]", "Mg": "4 Se at 2.56 Å [MgSe₄ tetrahedron]", "Al": "4 Se at 2.40 Å [AlSe₄ tetrahedron]", "Se": "1 Al at 2.40 Å, 1 Cu at 2.46 Å and 2 Mg at 2.56 Å"}, "lowest_mixture_of_other_formulas": [{"formula": "MgSe", "space_group": "P6_3mc", "share_of_atoms": 0.5, "formation_energy_eV_per_atom": -1.473, "structure_is_from": "the Materials Project"}, {"formula": "CuAlSe2", "space_group": "I-42d", "share_of_atoms": 0.5, "formation_energy_eV_per_atom": -0.753, "structure_is_from": "the Materials Project"}], "energy_above_that_mixture_meV_per_atom": 18}, "structure": {"cell": {"a": 5.767, "c": 11.493}, "sites": [["Cu", "2a", 0, 0, 0], ["Mg", "4d", 0, 0.5, 0.25], ["Al", "2b", 0, 0, 0.5], ["Se", "8i", 0.2457, 0.2457, 0.3844]], "relaxed_in": "r²SCAN", "before_relaxation": {"source": "a calculated one from the Alexandria database", "space_group": "I-42m", "cell": {"a": 5.824, "c": 11.57}, "sites": [["Cu", "2a", 0, 0, 0], ["Mg", "4d", 0, 0.5, 0.25], ["Al", "2b", 0, 0, 0.5], ["Se", "8i", 0.2461, 0.2461, 0.3846]]}}, "notes_on_the_results": {"notes": ["Through its 4 Se, Cu shares corners with 8 Mg and 4 Al. Through its 4 Se, Mg shares corners with 4 Cu, 4 Mg (Mg–Se–Mg 106°) and 4 Al. Through its 4 Se, Al shares corners with 4 Cu and 8 Mg.", "The MgSe in the mixture lies 11 meV per atom below a measured form, which is in space group Fm-3m (COD 9008673).", "No moments survive from a start with parallel spins.", "The band gap is direct, at Γ."]}, "run_times": {"relaxation_and_ground_state": ["The learned potential PET-MAD, first guess at the structure, which DFT may not use (8 atoms): 10 s on 4 vCPUs (Intel Xeon).", "r²SCAN single point, 2 runs (8 atoms): 27 s (75 k-points, spin-polarised) and 33 s (200 k-points) on 4 vCPUs (Intel Xeon).", "r²SCAN relaxation (8 atoms, 75 k-points, 4 steps): 28 s on 4 vCPUs (Intel Xeon).", "r²SCAN single point with band energies, 2 runs (8 atoms, 75 k-points): 20 s (bands at 3 k-points) and 38 s (bands at 49 k-points) on 4 vCPUs (Intel Xeon).", "Together these used 10 vCPU-minutes."]}}